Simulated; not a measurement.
{"formula": "Y2ZnGa5", "space_group": "I4mm", "property": "plasma frequency and Fermi velocity", "method": {"name": "r²SCAN", "program": "The DFT code and BoltzTraP2 26.3.1", "known_error": "In our tests on 28 metals, its plasma frequencies missed the measured ones by 13% in the median and were mostly too high, most of all in the magnets Fe and FeSn, at 1.7 and 2.6 times the measured."}, "notes": ["BoltzTraP2 interpolated the bands from 2176 irreducible k-points. The sums over the Fermi surface are at 300 K, without spin–orbit coupling. The plasma frequency is Drude's, unscreened. All electrons are taken to have one mean free path λ, which isn't calculated. Correlations that make electrons heavier are left out."], "values": {"plasma_frequency_eV": 4.96, "rms_fermi_velocity_1e5_m_per_s": 7.9, "resistivity_times_mean_free_path_1e-16_ohm_m2": 17.0, "lowest_plasma_frequency_eV": 4.86, "highest_plasma_frequency_eV": 5.01, "resistivity_times_mean_free_path_along_best_axis_1e-16_ohm_m2": 16.6, "resistivity_times_mean_free_path_along_worst_axis_1e-16_ohm_m2": 18.0}, "structure": {"cell": {"a": 5.96, "c": 8.538}, "sites": [["Y", "4b", 0, 0.5, 0], ["Zn", "2a", 0, 0, 0.0546], ["Ga", "2a", 0, 0, 0.4689], ["Ga", "8c", 0.2348, 0.2348, 0.7495]], "relaxed_in": "r²SCAN", "starting_structure": "a calculated one from the Alexandria database"}, "ground_state": {"method": "r²SCAN", "program": "dft", "energy_above_hull_meV_per_atom": 89, "magnetic_order": "none"}, "notes_on_the_results": {"notes": ["The plasma frequency is 5.01 eV in the ab plane and 4.86 along c, with a root mean square of 4.96. On their own k-mesh, these sums have 0.29 states per eV and atom at the Fermi level.", "The resistivity times λ is 16.6 × 10⁻¹⁶ Ω m² in the ab plane and 18.0 along c, with a harmonic mean of 17.0."]}, "run_times": {"this_property": ["r²SCAN single point with band energies, 2 runs (8 atoms, 7×7×7 k-mesh): 18 s (bands at 59 k-points) and 27 s (bands at 126 k-points) on 4 vCPUs (AMD EPYC).", "r²SCAN single point with band energies, 7 runs (8 atoms, 7×7×7 k-mesh): from 11 s (bands at 320 k-points) to 44 s (bands at 2,176 k-points) on 16 vCPUs, summing to 2.3 min.", "BoltzTraP2, band interpolation and Boltzmann transport, 5 runs (8 atoms, 4 bands): from 8 s (59 irreducible k-points) to 34 s (2,176 irreducible k-points) on 4 vCPUs (AMD EPYC), summing to 72 s.", "Together these used 45 vCPU-minutes."]}}